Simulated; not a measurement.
{"formula": "Tl4V2O7", "space_group": "P-3m1", "property": "orbital make-up of the electronic states", "method": {"name": "r²SCAN, with Löwdin's projections of the states", "program": "our DFT code", "known_error": "In our tests on 61 crystals, our DFT code and VASP agreed within 0.05 eV on a centre and 1 point on a share nine times in ten, but another choice of orbitals often changes a share by 10 to 60% of itself, and typically moves a centre by 0.1 eV, or by 0.3 for an early metal's d and 0.7 for a metal's p."}, "notes": ["Our DFT code projects the states on free atoms' orbitals, made orthogonal by Löwdin's method, and our own script averages over energy, so counts and shares are approximate.", "A shell's centre is the mean energy of the middle 80% of its filled states, over all its element's atoms, and its marks are the means around their 10% and 90% points. Its count includes its share of the bonds, so a formally empty shell has one too.", "What a shell has below the lowest energy that is counted, as in the 2s bands of N, O and F, is left out, so its count can be short.", "Energies are from the valence-band top, and states are counted down to −12 eV, or −17 for Tl 6s. A shell may have gaps between its marks, so its centre is a mean and needn't be a level. Weight in a distant band can pull a mark far out, and the centre too.", "The shares of the highest filled and the lowest empty state are means over any states that are degenerate with them. Those within 0.3 eV can differ, since a flatter band nearby can outweigh that state.", "The rest of the states lies in shells that aren't named, such as most elements' outer s, or in no orbital, as between the atoms. Most metals' empty p shells aren't projected on, so their neighbours' counts and shares take in part of that weight.", "These states are calculated without spin–orbit coupling, which would split Tl 6p.", "The remaining notes are on the crystal's structure and ground state.", "In our tests on thirteen oxides of pentavalent V, the gap in r²SCAN was from 13% narrower than the measured one to 30% wider, and more often wider.", "With spin–orbit coupling a gap in r²SCAN is usually too narrow, so it needn't be nearer the real one than the gap without."], "structure": {"cell": {"a": 5.955, "c": 7.734}, "sites": [["Tl", "2d", "1/3", "2/3", 0.0873], ["Tl", "2d", "1/3", "2/3", 0.5778], ["V", "2c", 0, 0, 0.2327], ["O", "1a", 0, 0, 0], ["O", "6i", 0.1556, 0.8444, 0.3014]], "relaxed_in": "r²SCAN", "starting_structure": "a measured one from the Crystallography Open Database"}, "values": {"filled_shells": {"Tl 6s": {"electrons_per_atom": 1.7, "centre_eV": -3.05, "lower_mark_eV": -5.5, "upper_mark_eV": -0.6}, "Tl 6p": {"electrons_per_atom": 0.6, "centre_eV": -3.01, "lower_mark_eV": -5.3, "upper_mark_eV": -0.9}, "V 3d": {"electrons_per_atom": 3.0, "centre_eV": -3.55, "lower_mark_eV": -5.1, "upper_mark_eV": -1.8}, "O 2p": {"electrons_per_atom": 4.8, "centre_eV": -2.59, "lower_mark_eV": -4.7, "upper_mark_eV": -1.0}}, "shares_within_0.3_eV_of_the_valence_band_top_percent": {"Tl 6s": 45, "O 2p": 43, "Tl 6p": 6, "V 3d": 3, "the rest": 2}, "shares_within_0.3_eV_of_the_conduction_band_bottom_percent": {"V 3d": 65, "Tl 6p": 17, "O 2p": 16, "the rest": 2}, "shares_of_the_highest_filled_state_percent": {"Tl 6s": 58, "O 2p": 32, "Tl 6p": 7, "V 3d": 2, "the rest": 1}, "shares_of_the_lowest_empty_state_percent": {"V 3d": 65, "Tl 6p": 23, "O 2p": 10, "the rest": 2}}, "ground_state": {"method": "r²SCAN", "program": "our DFT code", "energy_above_hull_meV_per_atom": 0, "magnetic_order": "none"}, "run_times": {"this_property": ["Our DFT code, r²SCAN single point with density of states (13 atoms, 100 k-points, 847-point k-mesh for the density of states): 14 s on 16 vCPUs (AMD EPYC)."]}}